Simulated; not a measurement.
{"formula": "PbBi2S4", "space_group": "Pnma", "property": "Bader charges", "method": {"name": "r²SCAN+rVV10, with Bader's analysis of the density", "program": "our DFT code", "known_error": "In our tests on over 100 crystals, our DFT code's and VASP's mean charges of an element differed by 0.01 e in the median, and by about 0.3 e at most, in perchlorates, where our DFT code's match a calculation with all the electrons."}, "notes": ["Sites are numbered by element in the order of the structure's list, and are given only where an element's atoms differ by 0.05 e or more.", "A Bader charge is not an oxidation state: in a salt it's usually smaller, and in an alloy it also counts how the atoms share the space.", "Our own script averages the atoms' charges, and gives any maximum of the density on a bond between two like atoms of a non-metal or metalloid to those atoms.", "The values leave out spin–orbit coupling.", "The remaining notes are on the crystal's structure and ground state.", "The ground state's band edges weren't searched for again with spin–orbit coupling, so its gap with that may be too wide. The ground state's two gaps alone don't show whether spin–orbit coupling has inverted the bands.", "Without spin–orbit coupling, the gap in r²SCAN+rVV10 of a compound of Pb, Bi or Po can be far wider than the real one, as it is in PbTe and Bi₂Te₃.", "With spin–orbit coupling a gap in r²SCAN+rVV10 is usually too narrow, unless the bands are inverted, so it needn't be nearer the real one than the gap without."], "values": {"mean_charges_e": {"Pb": 1.11, "Bi": 1.37, "S": -0.96}, "charges_of_unlike_sites_e": {"S1": -0.93, "S2": -0.93, "S3": -0.96, "S4": -1.03}, "mean_basin_volumes_Å3": {"Pb": 24.0, "Bi": 22.1, "S": 26.7}}, "structure": {"cell": {"a": 11.846, "b": 4.062, "c": 14.552}, "sites": [["Pb", "4c", 0.2426, 0.25, 0.1532], ["Bi", "4c", 0.0699, 0.25, 0.8924], ["Bi", "4c", 0.0943, 0.25, 0.3978], ["S", "4c", 0.0146, 0.25, 0.2139], ["S", "4c", 0.0587, 0.25, 0.5904], ["S", "4c", 0.2653, 0.25, 0.8006], ["S", "4c", 0.3433, 0.25, 0.5148]], "relaxed_in": "r²SCAN+rVV10", "starting_structure": "a measured one from the Crystallography Open Database"}, "ground_state": {"method": "r²SCAN+rVV10", "program": "our DFT code", "energy_above_hull_meV_per_atom": 0, "magnetic_order": "none"}, "notes_on_the_results": {"notes": ["The remaining notes are on the crystal's structure and ground state.", "An estimate puts this formula's other structure higher. It rests on a stored DFT result in our DFT code's r²SCAN, shifted by a fit to the scale of our DFT code's r²SCAN+rVV10. Only the shift depends on a structure that a learned potential relaxed."]}, "run_times": {"this_property": ["Our DFT code, r²SCAN+rVV10 single point with Bader charges (28 atoms, 56 k-points): 29 s on 16 vCPUs (AMD EPYC)."]}}